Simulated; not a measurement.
{"formula": "Gd4Sb3", "space_group": "I-43d", "property": "magnetic ground state among collinear orders", "method": {"name": "r²SCAN+rVV10", "program": "dft", "known_error": "On compounds whose moments are Gd's in our tests, it told rightly whether a magnet has a net moment or is an antiferromagnet in 74 of 88, and gave a net moment to 14 of the 68 antiferromagnets. Its competing phases and elements may have used one too. Put on one zero, their energies agreed within 0.13 meV per atom in nine of ten, but about one magnetic run in fifty ended in another state."}, "notes": ["The moments are spins alone, and a site's is that within a sphere whose radius is about 0.4 of its atom's shortest bond.", "The values with spin–orbit coupling rest on a further run, with no atom moved and the spins started along c. All the others leave it out.", "The polarisation is averaged over about 0.1 eV."], "caution": "Some of these results are doubtful; see the notes after them.", "values": {"magnetic_order": "ferromagnetic", "kind_of_order_is_decided_in_this_method": true, "net_moment_μB_per_formula_unit": 31.0, "magnetisation_T": 1.82, "site_moments_μB": {"Gd": 7.37, "Sb": -0.13}, "spin_polarisation_at_fermi_level_percent": 100, "whole_band_gap_of_the_insulating_spin_eV": 1.24, "with_spin_orbit": {"sizes_of_spin_moments_μB": {"Gd": 7.34}, "net_spin_moment_μB_per_formula_unit": 30.88}, "without_it_on_the_same_k_points": {"sizes_of_spin_moments_μB": {"Gd": 7.37}, "net_spin_moment_μB_per_formula_unit": 31.0}, "list_of_orders": [{"order": "parallel spins", "energy_meV_per_magnetic_atom": 0}, {"order": "spins opposed in none of the Gd–Gd pairs at 3.54 Å and all at 4.01 Å", "energy_meV_per_magnetic_atom": 90}, {"order": "spins opposed in 1/3 of the Gd–Gd pairs at 3.54 Å and half at 4.01 Å", "energy_meV_per_magnetic_atom": 93}, {"order": "spins opposed in 2/3 of the Gd–Gd pairs at 3.54 Å and 1/4 at 4.01 Å", "energy_meV_per_magnetic_atom": 123}, {"order": "spins opposed in all of the Gd–Gd pairs at 3.54 Å and half at 4.01 Å", "energy_meV_per_magnetic_atom": 149}]}, "structure": {"cell": {"a": 9.265}, "sites": [["Gd", "16c", 0.0735, 0.0735, 0.0735], ["Sb", "12a", 0.375, 0, 0.25]], "relaxed_in": "r²SCAN+rVV10", "starting_structure": "a calculated one from the Materials Project"}, "measured": ["The measured magnetic order is ferromagnetic (quoted on the web site sciforum.net).", "A real order can be non-collinear, or repeat over a longer distance than any of the few arrangements that are calculated."], "ground_state": {"method": "r²SCAN+rVV10", "program": "dft", "energy_above_hull_meV_per_atom": 0}, "notes_on_the_results": {"notes": ["By their coarse meshes of k-points, the list's energies can be several meV off.", "This is the lowest state found from seven collinear starts. The list's distances and energies, per Gd, are from rougher runs with fewer k-points, on the structure relaxed from parallel spins. With the two compared states relaxed and with the full k-points, the best other state (spins opposed in 1/3 of the pairs at 3.54 Å and half at 4.01 Å) lies 87 meV per Gd higher. The list leaves out further states, from +133 up.", "It is a half-metal, with its gap in the minority spin.", "The ground state's bands, in r²SCAN+rVV10, touch or overlap only slightly, and that functional can close a real gap.", "r²SCAN+rVV10 can choose the wrong magnetic order in a metal."]}}